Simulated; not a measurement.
{"formula": "BaPtIn2", "space_group": "Cmcm", "property": "optical response and colour of a metal", "method": {"name": "r²SCAN", "program": "dft", "known_error": "In our tests on 21 metals, its reflectance near 633 nm missed the measured one by 4 percentage points in the median, but by 19 to 28 in copper, TiN and AuAl₂, and in an earlier test by 38 in VN."}, "notes": ["The spectrum is that of independent particles, without local fields or spin–orbit coupling. The free electrons' damping isn't calculated, but taken as 0.1 eV. The transitions between bands are smeared by 0.1 eV, and their lifetimes, which would smooth peaks and dips, are left out.", "A reflectance is a flat surface's at normal incidence, and the colour is that of its mirror reflection in daylight. They and ε are means over polarisations. The film is free-standing and has that mean ε, and the sunlight is AM1.5G. The sphere is far smaller than the wavelength, and a value for a range is a mean over photon energy.", "The lowest plasmon is taken as the first energy at which ε₁ rises through zero with an ε₂ under 2, or under 5 if that zero is sharp. The strongest peak of energy loss can lie far higher. Over 8 eV ε₁ often grazes zero, so the plasmon can be many eV wide, and another zero could have counted. Its energy hasn't been tested against measurement."], "structure": {"cell": {"a": 4.532, "b": 11.838, "c": 8.077}, "sites": [["Ba", "4c", 0, 0.0499, 0.25], ["Pt", "4c", 0, 0.7751, 0.25], ["In", "8f", 0, 0.3335, 0.057]], "relaxed_in": "r²SCAN", "starting_structure": "a calculated one from the Materials Project"}, "values": {"unscreened_plasma_energy_of_free_electrons_eV": 3.78, "least_unscreened_plasma_energy_over_polarisations_eV": 3.48, "polarisation_of_plasmon_and_onset": "along c", "lowest_plasmon_eV": 10.33, "interband_onset_eV": null, "reflectance_percent": {"450 nm": 49, "550 nm": 51, "633 nm": 54, "650 nm": 55}, "permittivity_at_633_nm": {"ε1": -2.8, "ε2": 16}, "interband_ε2": {"0.5 eV": 50, "0.75 eV": 45, "1 eV": 28, "1.25 eV": 19, "1.5 eV": 19, "2 eV": 15, "3 eV": 11, "5 eV": 4.8}, "plasmonic_quality_−ε1/ε2_at_633_nm": 0.18, "colour_CIELAB": {"L*": 77, "a*": 2, "b*": 2, "C*": 3}, "sunlight_absorbed_by_an_opaque_piece_percent": 43, "daylight_through_a_10_nm_film_percent": 30, "width_of_hyperbolic_range_eV": 0.0, "absorption_of_a_small_sphere_in_water_um2_per_um3": {"400 to 700 nm": 20, "700 to 1350 nm": 6.5}, "mean_interband_ε2_from_800_to_2500_nm": 31}, "ground_state": {"method": "r²SCAN", "program": "dft", "energy_above_hull_meV_per_atom": 0, "magnetic_order": "none"}, "notes_on_the_results": {"notes": ["The free electrons' plasma energy is 3.78 eV (3.8 along a, 3.5 along b and 4.1 along c). The plasmon is given for light polarised along c, where the crystal conducts best. That polarisation's ε₁ first rises through zero at 2.42 eV, but with an ε₂ of 14 that is too damped to count as a plasmon. The lowest zero that is sharp, or has little loss, is the plasmon at 10.33 eV.", "Up to 8 eV, the mean ε₂ of the transitions between bands has a local peak of 51 at 0.6 eV. For light polarised along c, the ε₂ of the transitions between bands is already over 1 at 0.3 eV, the lowest energy that is looked at, so no onset is given. A clear window, in which it stays under 1 just above the plasmon, is looked for only where the plasmon lies under 5 eV.", "At 633 nm, depending on the polarisation, it reflects 56% along a, 56% along b and 50% along c, a contrast of 6 points.", "The absorption of a small sphere of it in water has no strong, clear peak between 0.5 and 5 eV, but rises to 93 μm² per μm³ by 5 eV. The sphere's plasmon needs ε₁ near −3.5 and a small ε₂.", "From 5.31 eV to 6.43 eV, ε₁ is negative for one polarisation and positive for another, and that is the widest of several such stretches. But to count as hyperbolic it has to be larger in size than ε₂ in both, and no such range is 0.05 eV wide. Within that stretch it comes nearest at 5.64 eV, where ε is −1.6 + 3.9i along a, 1.2 + 4.5i along b and −1.6 + 4.3i along c."]}, "run_times": {"this_property": ["r²SCAN single point with independent-particle optics (8 atoms, 300 k-points, 80 empty bands): 15 min on 4 vCPUs (AMD EPYC)."]}}